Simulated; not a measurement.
{"formula": "NiAuSn", "space_group": "F-43m", "property": "Mössbauer parameters", "of": {"nucleus": "119Sn"}, "method": {"name": "r²SCAN", "program": "dft", "known_error": "In our tests its isomer shifts missed 27 measured ones by 0.12 mm/s on average, and its splittings were typically a quarter off, and too large for tin(II)."}, "notes": ["The parameters are for atoms at rest. Velocities are for the γ ray of 23.87 keV.", "The isomer shift is against CaSnO₃ or SnO₂, from the density at the nucleus by a straight line that is fitted to the measured shifts of 27 sites. How well it ranks similar crystals hasn't been tested.", "The values leave out spin–orbit coupling."], "values": {"sites": {"Sn": {"isomer_shift_mm_per_s": 1.83, "quadrupole_splitting_mm_per_s": 0}}}, "structure": {"cell": {"a": 6.007}, "sites": [["Ni", "4a", 0, 0, 0], ["Au", "4c", 0.25, 0.25, 0.25], ["Sn", "4d", 0.75, 0.75, 0.75]], "relaxed_in": "r²SCAN", "starting_structure": "a calculated one from the Open Quantum Materials Database"}, "ground_state": {"method": "r²SCAN", "program": "dft", "energy_above_hull_meV_per_atom": 66, "magnetic_order": "none"}, "notes_on_the_results": {"notes": ["By Löwdin's projections, Sn's valence shell holds 1.58 s and 2.88 p electrons. These counts move charge from anions to cations, so they compare only between sites with like neighbours, and to about 0.03 electron. In a few test crystals an s electron was worth about +3.6 mm/s of shift, and a p electron −0.4.", "The remaining notes are on the crystal's structure and ground state.", "Another structure of this formula, one from Alexandria in space group Pnma, lies 59 meV per atom below the crystal."]}, "run_times": {"this_property": ["r²SCAN single point with electric field gradients, 2 runs (3 atoms): 25 s (19×19×19 k-mesh) and 35 s (26×26×26 k-mesh) on 4 vCPUs (Intel Xeon).", "r²SCAN single point (3 atoms, 16×16×16 k-mesh): 19 s on 4 vCPUs (Intel Xeon).", "Together these used 5.3 vCPU-minutes."]}}